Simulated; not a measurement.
{"formula": "SrTiGe2O7", "space_group": "C2", "property": "second-order optical susceptibility", "method": {"name": "r²SCAN perturbation theory to third order, for the electrons at low frequency with the ions held", "program": "The DFT code, with our own scripts for the figures over directions", "known_error": "In our tests on 17 crystals with gaps over 1.5 eV in r²SCAN, a main entry was typically 15% from the one measured with infrared light and at worst 3 times it, in NaNO₂, and small entries were far rougher."}, "notes": ["The response has local fields but no excitons, and keeps r²SCAN's own gap, which is about 3.5 eV on its k-mesh, though a mesh can miss the band edges.", "d is half of χ⁽²⁾, in Voigt's notation with x along a, y along b and z normal to both. Symmetry, and Kleinman's at low frequency, gives the entries that aren't listed, and all change sign in the inverted crystal.", "A powder's d is Kurtz and Perry's root mean square over orientations, which ignores phase matching. The largest d is a size, without its sign.", "Miller's ratio is the powder's d over the cube of the mean linear susceptibility.", "The remaining notes are on the crystal's structure and ground state.", "In a wide-gap oxide of Ti, V, Nb, Ta, Mo or W, the gap in r²SCAN is typically 0 to 15% below the measured edge of absorption, by our tests."], "structure": {"cell": {"a": 7.033, "b": 8.495, "c": 4.776, "beta": 98.83}, "sites": [["Sr", "2a", 0, 0, 0], ["Ti", "2a", 0, 0.5842, 0], ["Ge", "4c", 0.2214, 0.2637, 0.4328], ["O", "2b", 0, 0.1758, 0.5], ["O", "4c", 0.1222, 0.7705, 0.2539], ["O", "4c", 0.166, 0.4348, 0.2293], ["O", "4c", 0.2027, 0.6168, 0.7837]], "relaxed_in": "r²SCAN", "starting_structure": "a calculated one from the Alexandria database"}, "values": {"powder_d_pm_per_V": 3.08, "largest_d_with_pump_and_harmonic_polarised_alike_pm_per_V": 5.23, "light_polarised_for_that_d": "at θ = 45° from z and φ = 127° from x", "d_pm_per_V": {"d14": -2.96, "d23": 2.87, "d22": -0.83, "d16": -0.23}, "refractive_indices_for_light_polarised": {"along b": 1.966, "at θ = 35° from z and φ = 180° from x": 1.97, "at θ = 55° from z and φ = 0° from x": 2.015}, "miller_ratio_pm_per_V": 0.122}, "ground_state": {"method": "r²SCAN", "program": "dft", "energy_above_hull_meV_per_atom": 56, "magnetic_order": "none"}, "run_times": {"this_property": ["r²SCAN DFPT Raman tensors and χ⁽²⁾ with their ground state (11 atoms, 36 k-points, 4×4×4 k-mesh for the density and further k-points of its own for the field's response): 97 s on 16 vCPUs (Intel Xeon)."]}}